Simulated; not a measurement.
{"formula": "Rb2AgRhF6", "space_group": "Fm-3m", "property": "spin–orbit splittings at the band edges", "method": {"name": "r²SCAN with spin–orbit coupling", "program": "dft", "known_error": "In our tests on 11 semiconductors with no atom heavier than tellurium, r²SCAN's split-off energies were typically 5% under the measured ones (in Carrier and Wei, arXiv:cond-mat/0403409), while its gaps are usually too narrow, and its spin splittings have had only one test against measurement (Sakano et al., arXiv:1205.3005)."}, "notes": ["The bands, and so the gap, were made self-consistent with spin–orbit coupling, with no atom moved.", "The crystal has an inversion, which with time reversal keeps every level twofold, so no band's spins are split.", "The remaining notes are on the crystal's structure and ground state.", "r²SCAN puts Cu's and Ag's filled d levels too high, so such a compound's gap is typically 1 to 2 eV too narrow, and can close."], "values": {"r²SCAN_gap_without_the_coupling_eV": 2.02, "r²SCAN_gap_with_the_coupling_eV": 1.88, "valence_top_at": "Γ", "conduction_bottom_at": "X", "valence_split_off_energy_eV": 0.24, "valence_spin_splitting_meV": 0, "valence_spin_splitting_coefficient_α_eV_Å": 0, "conduction_spin_splitting_meV": 0, "conduction_spin_splitting_coefficient_α_eV_Å": 0}, "structure": {"cell": {"a": 8.677}, "sites": [["Rb", "8c", 0.25, 0.25, 0.25], ["Ag", "4a", 0, 0, 0], ["Rh", "4b", 0.5, 0.5, 0.5], ["F", "24e", 0.2703, 0, 0]], "relaxed_in": "r²SCAN", "starting_structure": "a calculated one from the Materials Project"}, "ground_state": {"method": "r²SCAN", "program": "dft", "energy_above_hull_meV_per_atom": 0, "magnetic_order": "none"}, "notes_on_the_results": {"notes": ["Without the coupling, the valence edge at Γ is a threefold level. With it, the edge there is twofold, counting spins, and a fourfold level lies 244 meV lower, which is the split-off energy. The coupling has the reverse of its sign in p orbitals, so papers often give this energy a minus sign.", "Without the coupling, the conduction edge isn't a threefold level that lies clear of the other bands, so it gets no split-off energy."]}, "run_times": {"this_property": ["r²SCAN+SOC single point with band energies (10 atoms, 4×4×4 k-mesh, with a search for the band edges over many further k-points): 5 s on 16 vCPUs (Intel Xeon)."]}}